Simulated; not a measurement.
{"formula": "CsCo2PuCl8", "space_group": "R32", "property": "relaxed structure and formation energy", "method": {"name": "r²SCAN+U+rVV10 (U = 2.3 eV on Co)", "program": "dft", "known_error": "On oxides and halides with a U in our tests, it missed measured formation enthalpies by 0.03 eV per atom and volumes by 2% on average."}, "notes": ["A learned potential took the relaxation's first steps, and DFT finished it. No distortion of lower symmetry was looked for, except any that an order of spins or orbitals brings, so the crystal may be unstable against one.", "The values with spin–orbit coupling rest on a further run, with no atom moved and the spins started along c. All the others leave it out. With Pa to Cm we haven't tested the coupling's effect on the formation energy against measurement, and it can differ much between functionals and between programs.", "The hull is built from a list of measured and predicted phases of these elements, in the same method. Most of those were relaxed by a learned potential and then loosely by DFT, which in a few left the potential's cell as it was.", "The energies of the metals with a U, and of O₂, F₂ and Cl₂, each have a shift that is fitted to measured formation enthalpies.", "The density takes Pu's mass number as 244.", "A label such as Cl1 counts that element's sites, in the structure's order.", "Our list of phases has no other structure of this formula, so none was compared.", "A partly filled 5f shell has several states in r²SCAN, and a calculation can end in one that is up to 0.1 eV per atom above the lowest, with another gap and another ranking of the magnetic orders.", "The moments on plutonium are the spins alone, without the orbital moment, which opposes the spin and is usually as large or larger. The real moments on plutonium, and their order, may be quite different, or they may vanish. With five 5f electrons plutonium's real moment is about 1 μB at most, and with six it is zero, so a larger spin here doesn't mean a larger real moment.", "Plutonium has no stable isotope, so this crystal is radioactive.", "Its two gaps alone don't show whether spin–orbit coupling has inverted the bands.", "With spin–orbit coupling a gap in r²SCAN+U+rVV10 is usually too narrow, unless the bands are inverted, so it needn't be nearer the real one than the gap without.", "r²SCAN+U+rVV10 can choose the wrong magnetic order, or give one to a crystal that really has none."], "caution": "Some of these results are doubtful; see the notes after them.", "values": {"formation_energy_eV_per_atom": -1.65, "energy_above_hull_meV_per_atom": 98, "band_gap_eV": 0.79, "gap_is_direct": true, "least_direct_gap_eV": 0.79, "density_g_per_cm3": 3.84, "volume_Å3_per_atom": 28.07, "magnetic_order": "ferrimagnetic", "kind_of_order_is_decided_in_this_method": false, "net_moment_μB_per_formula_unit": 1.0, "formation_energy_with_spin_orbit_eV_per_atom": -1.635, "band_gap_with_spin_orbit_eV": 0.37, "dimensions_of_bonding": 3, "is_polar": false, "nearest_neighbours_Å": {"Co–Cl": 2.2, "Pu–Cl": 2.74, "Cs–Cl": 3.66}, "neighbours": {"Cs": "12 Cl (6 at 3.66 and 6 at 3.73 Å) [CsCl₁₂ anticuboctahedron]", "Co": "4 Cl (1 at 2.20 and 3 at 2.30 Å) [CoCl₄ tetrahedron]", "Pu": "6 Cl at 2.74 Å [PuCl₆ trigonal prism]", "Cl1": "1 Co at 2.20 Å and 3 Cs at 3.66 Å", "Cl2": "1 Co at 2.30 Å, 1 Pu at 2.74 Å and 1 Cs at 3.73 Å"}, "lowest_mixture_of_other_formulas": [{"formula": "CsCoCl3", "space_group": "P6_3/mmc", "share_of_atoms": 0.417, "formation_energy_eV_per_atom": -1.615, "structure_is_from": "the Materials Project"}, {"formula": "PuCl3", "space_group": "P6_3/m", "share_of_atoms": 0.333, "formation_energy_eV_per_atom": -2.43, "structure_is_from": "the Materials Project"}, {"formula": "CoCl2", "space_group": "R-3m", "share_of_atoms": 0.25, "formation_energy_eV_per_atom": -1.06, "structure_is_from": "the Materials Project"}], "energy_above_that_mixture_meV_per_atom": 98}, "structure": {"cell": {"a": 6.33, "c": 29.125}, "sites": [["Cs", "3a", 0, 0, 0], ["Co", "6c", 0, 0, 0.2549], ["Pu", "3b", 0, 0, 0.5], ["Cl", "6c", 0, 0, 0.3305], ["Cl", "18f", 0.0044, 0.3301, 0.1063]], "relaxed_in": "r²SCAN+U+rVV10 (U = 2.3 eV on Co)", "before_relaxation": {"source": "a calculated one from the Alexandria database", "space_group": "R32", "cell": {"a": 6.461, "c": 31.8}, "sites": [["Cs", "3a", 0, 0, 0], ["Co", "6c", 0, 0, 0.2459], ["Pu", "3b", 0, 0, 0.5], ["Cl", "6c", 0, 0, 0.3148], ["Cl", "18f", 0.0051, 0.3479, 0.1109]]}}, "notes_on_the_results": {"notes": ["The crystal's relaxation moved far from the starting structure.", "Through its 4 Cl, Co shares corners with 3 Pu. Through its 6 Cl, Pu shares corners with 6 Co. That count leaves out Cs.", "The formation energy is relative to bcc Cs, Co's fitted energy, distorted δ-Pu (not its usual form, antiferromagnetic in r²SCAN+rVV10, unlike the real metal) and Cl₂'s fitted energy.", "The magnetic order is undecided, since the lowest states are too close to rank with confidence.", "Occupations of the d shells' natural orbitals, out of 1 for each spin, with U = 2.3 eV on Co: Co, majority 1.00 × 4, 0.99 and minority 0.99 × 2, 0.13, 0.10 × 2.", "The electrons with a U may settle in several states, and this is the lowest that a search found in this cell.", "The band gap is direct, at the zone-boundary point k = (0.5, 0, 0.5). Both edges of the gap belong to the minority spin. The valence bands are as high at a point near k = (0.33, 0.33, 0.5), to within 0.01 eV. r²SCAN puts the filled 5f levels of plutonium too high and the empty ones too low, so the real gap may be much wider than r²SCAN's, as it was by 1.5 to 2 eV in our tests of three dioxides. Here k is in the reciprocal axes of the conventional cell."]}, "run_times": {"relaxation_and_ground_state": ["The learned potential PET-OMat, first guess at the structure, which DFT may not use (12 atoms): 10 s on 4 vCPUs (Intel Xeon).", "r²SCAN+U+rVV10 single point, 14 runs (spin-polarised): from 40 s (12 atoms, 32 k-points, light settings) to 3.1 min (12 atoms, 36 k-points) on 4 vCPUs, summing to 19 min.", "r²SCAN+U+rVV10 single point, 14 runs (spin-polarised): from 17 s (24 atoms, 16 k-points, light settings) to 1.9 min (24 atoms, 98 k-points) on 16 vCPUs, summing to 14 min.", "r²SCAN+U+rVV10 search for the lowest filling of the orbitals, 2 runs (12 atoms, 16 k-points, spin-polarised, light settings): 53 s to 2.6 min each on 4 vCPUs (Intel Xeon).", "r²SCAN+U+rVV10 relaxation, 2 runs (12 atoms, 64 k-points, spin-polarised): 39 s (2 steps) and 6.7 min (11 steps) on 16 vCPUs.", "r²SCAN+U+rVV10 single point with band energies, 3 runs (12 atoms, spin-polarised): from 36 s (32 k-points, bands at 13 k-points) to 75 s (196 k-points, bands at 25 k-points) on 16 vCPUs (Intel Xeon), summing to 2.8 min.", "r²SCAN+U+rVV10+SOC single point with band energies, 2 runs (12 atoms, 32 k-points): 2.0 min (bands at 13 k-points) and 11 min (with a search for the band edges over many further k-points) on 16 vCPUs (Intel Xeon).", "Together these used 11 vCPU-hours."]}}